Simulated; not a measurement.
{"formula": "Zn2TiF8", "space_group": "C2/m", "property": "Bader charges", "method": {"name": "r²SCAN, with Bader's analysis of the density", "program": "our DFT code", "known_error": "In our tests on over 100 crystals, our DFT code's and VASP's mean charges of an element differed by 0.01 e in the median, and by about 0.3 e at most, in perchlorates, where our DFT code's match a calculation with all the electrons."}, "notes": ["Sites are numbered by element in the order of the structure's list, and are given only where an element's atoms differ by 0.05 e or more.", "A Bader charge is not an oxidation state: in a salt it's usually smaller, and in an alloy it also counts how the atoms share the space.", "Our own script averages the atoms' charges, and gives any maximum of the density on a bond between two like atoms of a non-metal or metalloid to those atoms.", "The remaining notes are on the crystal's structure and ground state.", "The gap of a halide in r²SCAN is typically 25 to 35% too narrow, by our tests."], "values": {"mean_charges_e": {"Zn": 1.55, "Ti": 2.56, "F": -0.71}, "charges_of_unlike_sites_e": {"F1": -0.69, "F2": -0.76, "F3": -0.69}, "mean_basin_volumes_Å3": {"Zn": 8.8, "Ti": 6.5, "F": 13.2}}, "structure": {"cell": {"a": 9.083, "b": 6.737, "c": 4.235, "beta": 92.5}, "sites": [["Zn", "4i", 0.3784, 0, 0.7343], ["Ti", "2a", 0, 0, 0], ["F", "4i", 0.164, 0, 0.7459], ["F", "4i", 0.4006, 0, 0.2475], ["F", "8j", 0.0971, 0.1995, 0.2355]], "relaxed_in": "r²SCAN", "starting_structure": "a calculated one from the Alexandria database"}, "ground_state": {"method": "r²SCAN", "program": "our DFT code", "energy_above_hull_meV_per_atom": 59, "magnetic_order": "none"}, "run_times": {"this_property": ["Our DFT code, r²SCAN single point with Bader charges (11 atoms, 288 k-points): 22 s on 4 vCPUs (AMD EPYC)."]}}